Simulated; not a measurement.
{"material": "amorphous Ge₃₈Se₄₀Te₂₂", "nominal_atomic_percent": {"Ge": 38.0, "Se": 40.0, "Te": 22.0}, "how_its_cells_were_made": "A learned potential (a NEP) cooled 6 melts of about 100 atoms (starting temperature 1200 K) at 0.7 K/ps, under 0.3 GPa, and another, PET-MAD, annealed them. VASP, in r²SCAN+rVV10 without spin, then relaxed each glass's atoms and volume at 0 K. The melts were cooled under a load, which was chosen to bring six trial glasses near their measured densities. So fast a quench leaves more disorder than a real glass has, and the composition may really crystallise or unmix.", "cell": "Number 4 of 6. One cell's values scatter about the glass's.", "atoms_in_the_cell": {"Ge": 38, "Se": 40, "Te": 22}, "structure": {"method": "A learned potential's quench, last relaxed in r²SCAN+rVV10 by our DFT code.", "cubic_cell_side_angstrom": 14.647, "positions_angstrom": {"Ge": [[14.12, 12.53, 11.85], [1.65, 13.18, 8.33], [1.8, 8.05, 1.76], [7.73, 11.63, 8.36], [12.73, 4.21, 13.51], [4.52, 3.1, 2.28], [2.09, 4.35, 8.66], [14.34, 8.65, 8.79], [14.35, 0.66, 13.7], [6.2, 5.1, 14.06], [12.05, 5.61, 11.58], [11.5, 12.93, 0.09], [7.26, 9.62, 9.72], [8.6, 0.38, 8.81], [3.49, 11.0, 2.64], [5.51, 8.22, 0.87], [10.36, 8.88, 4.2], [3.63, 4.48, 5.03], [9.04, 0.78, 5.06], [2.17, 1.63, 6.49], [8.53, 3.71, 11.13], [1.79, 9.51, 5.42], [12.86, 5.34, 8.43], [9.91, 12.32, 3.78], [5.94, 13.72, 11.74], [11.73, 1.56, 1.35], [7.74, 8.15, 6.69], [2.77, 7.07, 5.43], [14.05, 10.06, 11.64], [4.9, 6.97, 8.55], [5.75, 10.31, 12.99], [11.13, 9.86, 0.7], [12.05, 7.86, 14.18], [6.31, 1.33, 14.11], [13.94, 0.81, 10.01], [13.51, 7.89, 5.64], [5.31, 5.24, 10.28], [2.6, 13.25, 4.95]], "Se": [[12.73, 11.43, 1.54], [4.38, 11.88, 11.9], [6.68, 3.47, 9.59], [5.81, 4.24, 3.88], [4.95, 9.19, 9.43], [10.72, 10.71, 5.57], [8.67, 7.91, 8.89], [13.96, 12.99, 9.45], [5.96, 6.59, 6.48], [4.03, 0.07, 6.16], [13.87, 0.47, 1.38], [14.2, 8.48, 13.43], [3.46, 11.18, 5.8], [7.74, 3.29, 13.91], [11.96, 7.28, 7.35], [14.22, 10.09, 6.37], [10.31, 11.22, 13.57], [0.46, 6.21, 5.13], [3.99, 3.37, 7.27], [12.43, 9.66, 10.02], [4.16, 7.8, 2.74], [2.74, 13.4, 2.63], [2.5, 2.83, 3.49], [12.42, 7.91, 3.54], [2.58, 6.91, 7.97], [8.49, 1.96, 7.07], [9.33, 1.39, 10.79], [1.28, 13.68, 12.97], [9.03, 7.1, 5.03], [6.35, 10.49, 0.63], [11.04, 4.48, 9.75], [3.16, 4.65, 10.92], [7.33, 6.67, 0.79], [5.61, 1.05, 1.7], [10.56, 7.25, 12.42], [11.12, 2.51, 13.87], [7.83, 9.87, 12.0], [9.29, 9.35, 2.12], [1.12, 10.07, 3.13], [6.41, 6.42, 12.06]], "Te": [[9.0, 2.99, 3.54], [0.29, 13.7, 6.01], [4.54, 1.22, 12.22], [11.7, 3.12, 3.41], [9.77, 14.43, 1.51], [0.35, 3.03, 12.87], [10.03, 12.86, 8.55], [7.85, 13.9, 13.61], [12.43, 1.42, 7.92], [13.7, 3.53, 6.75], [4.02, 8.29, 13.22], [12.26, 14.35, 12.42], [14.35, 6.18, 10.47], [6.98, 10.57, 6.1], [6.19, 13.73, 8.99], [12.68, 5.76, 0.95], [2.43, 10.12, 0.03], [11.35, 14.28, 4.97], [7.46, 13.49, 4.49], [1.63, 9.87, 10.39], [1.88, 1.17, 9.3], [3.83, 4.36, 0.06]]}}, "density": {"method": "The volume that VASP's r²SCAN+rVV10 gave after the learned potential's quench.", "known_error": "It was about 4% under the measured density in 32 chalcogenide glasses and films.", "g_per_cm3": 4.61}, "thermal_conductivity": {"method": "Calculated by the harmonic theory of Allen and Feldman, in r²SCAN+rVV10 without spin, by our plane-wave PAW DFT code. That relaxed the cell's atoms again at its volume, to 0.003 eV/Å, and found its force constants by perturbation theory, at 300 eV and Γ. They were interpolated to 4×4×4 wavevectors. The long-ranged forces of the Born charges are left out in this cell, and the levels there are smeared by 0.05 eV. A mode's diffusivity sums its couplings to the others by the heat flux, and we gave that sum's delta function a Gaussian's standard deviation of 0.37 meV, which is four spacings of the lower half of the modes. The modes have Bose–Einstein statistics, and the structure is frozen at every temperature. Anharmonicity, the long free paths of sound waves, any electrons' heat and a film's interfaces are left out.", "known_error": "It usually reads low, and it failed its check on changes. For about 35 chalcogenide glasses and films at room temperature, it gave a median of about 0.75 of the measured value, and 0.6 to 1.15 for eight in ten. Most bulk selenides read about 0.7, as did Ge₂Sb₂Te₅, the best-measured film, while one laboratory's films and two Te-rich glasses mostly read high. It followed the changes among bulk Ge–Ga–Se glasses, but among like tellurides it did worse than assuming none. Other temperatures are unchecked, and many such glasses soften or crystallise below 600 K.", "at_300_k_w_per_m_k": 0.147, "along_x_y_and_z_at_300_k_w_per_m_k": [0.101, 0.179, 0.161], "by_temperature_w_per_m_k": {"100 K": 0.134, "150 K": 0.141, "200 K": 0.144, "250 K": 0.146, "300 K": 0.147, "400 K": 0.148, "500 K": 0.148, "600 K": 0.149}, "notes_on_the_results": {"cautions": ["Its response to a field was very uneven, or off by over 10% by the program's estimate, so it was run again without the field."]}}, "run_times": ["r²SCAN+rVV10 relaxation, perturbation theory with a field and Allen–Feldman sums in our DFT code (100 atoms): 1,045 s on 16 vCPUs (AMD EPYC).", "r²SCAN+rVV10 relaxation, perturbation theory and Allen–Feldman sums in our DFT code (100 atoms): 920 s on 16 vCPUs (AMD EPYC)."]}